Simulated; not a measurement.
{"formula": "MgIr2Al", "space_group": "P4/mmm", "property": "orbital make-up of the electronic states", "method": {"name": "r²SCAN, with Löwdin's projections of the states", "program": "our DFT code", "known_error": "In our tests on 61 crystals, our DFT code and VASP agreed within 0.05 eV on a centre and 1 point on a share nine times in ten, but another choice of orbitals often changes a share by 10 to 60% of itself, and typically moves a centre by 0.1 eV, or by 0.3 for an early metal's d and 0.7 for a metal's p."}, "notes": ["Our DFT code projects the states on free atoms' orbitals, made orthogonal by Löwdin's method, and our own script averages over energy, so counts and shares are approximate.", "A shell's centre is the mean energy of the middle 80% of its filled states, over all its element's atoms, and its marks are the means around their 10% and 90% points. Its count includes its share of the bonds, so a formally empty shell has one too.", "Energies are from the Fermi level, and states are counted down to −12 eV, or −17 for Al 3p. A shell may have gaps between its marks, so its centre is a mean and needn't be a level. Weight in a distant band can pull a mark far out, and the centre too.", "Densities of states are of both spins, and are converged to about 5%, except beside narrow peaks and in dips. Those at the Fermi level are averaged over about 0.1 eV, so beside a steep edge they take in its tail.", "The rest of the states lies in shells that aren't named, such as most elements' outer s, or in no orbital, as between the atoms. Most metals' empty p shells aren't projected on, so their neighbours' counts and shares take in part of that weight.", "These states are calculated without spin–orbit coupling, which would split Ir 5d."], "caution": "The crystal's structure or ground state is in some doubt; see the notes after the results.", "values": {"filled_shells": {"Ir 5d": {"electrons_per_atom": 8.4, "centre_eV": -2.52, "lower_mark_eV": -4.8, "upper_mark_eV": -0.8}, "Al 3p": {"electrons_per_atom": 2.4, "centre_eV": -4.07, "lower_mark_eV": -7.2, "upper_mark_eV": -1.0}}, "states_at_the_fermi_level_per_eV_per_atom": 0.25, "mean_states_per_eV_per_atom_in_ranges_from_the_fermi_level": {"−1.5 to 0 eV": 0.93, "−0.3 to 0 eV": 0.34, "0 to 0.3 eV": 0.22, "0 to 1.5 eV": 0.15}, "shares_at_the_fermi_level_percent": {"Ir 5d": 56, "Al 3p": 17, "the rest": 28}, "states_at_the_fermi_level_per_eV_per_atom_of_its_element": {"Ir 5d": 0.28, "Al 3p": 0.17}}, "structure": {"cell": {"a": 4.286, "c": 3.029}, "sites": [["Mg", "1a", 0, 0, 0], ["Ir", "2e", 0, 0.5, 0.5], ["Al", "1c", 0.5, 0.5, 0]], "relaxed_in": "r²SCAN", "starting_structure": "a calculated one from the Open Quantum Materials Database"}, "ground_state": {"method": "r²SCAN", "program": "our DFT code", "energy_above_hull_meV_per_atom": 20, "magnetic_order": "none"}, "notes_on_the_results": {"notes": ["Within 1.5 eV of the Fermi level the density of states, per eV and atom and averaged over about 0.1 eV, is highest (1.68) at −1.45 eV. It stays above half of that from −2.58 to −0.68 eV, which reaches beyond those 1.5 eV. Within 1.5 eV of the Fermi level it is lowest (0.098) at +1.20 eV.", "The remaining notes are on the crystal's structure and ground state.", "Another structure of this formula, one from OQMD in space group P4/mmm too but with its atoms arranged differently, lies 18 meV per atom below the crystal."]}, "run_times": {"this_property": ["Our DFT code, r²SCAN single point with density of states (4 atoms, 768 k-points, 4,950-point k-mesh for the density of states): 17 s on 4 vCPUs (Intel Xeon)."]}}